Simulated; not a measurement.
{"formula": "Ba2GeAs2", "space_group": "P2_1/c", "property": "electric field gradients and quadrupole couplings", "method": {"name": "r²SCAN+rVV10", "program": "dft", "known_error": "In our tests on 74 crystals, 83 quadrupole couplings of various elements lay typically 10% from the measured ones, and within 25% four times in five, though small ones can be far off."}, "notes": ["The gradients are for atoms at rest. Vzz is the tensor's principal value of largest size. A coupling is the size of eQVzz/h, for the isotope's tabulated quadrupole moment Q (Stone, IAEA, INDC(NDS)-0833, 2021). A site's number counts its element's sites in the structure's order."], "caution": "The crystal's structure or ground state is in some doubt; see the notes after the results.", "structure": {"cell": {"a": 8.743, "b": 9.69, "c": 7.662, "beta": 106.04}, "sites": [["Ba", "4e", 0.0034, 0.1418, 0.2577], ["Ba", "4e", 0.4824, 0.6625, 0.1022], ["Ge", "4e", 0.3604, 0.0318, 0.9756], ["As", "4e", 0.2363, 0.6003, 0.6637], ["As", "4e", 0.2436, 0.099, 0.6671]], "relaxed_in": "r²SCAN+rVV10", "starting_structure": "a calculated one from the Materials Project"}, "values": {"sites": {"Ba1": {"Vzz_1e21_V_per_m2": -2.58, "asymmetry": 0.46, "isotope": "137Ba", "quadrupole_coupling_size_MHz": 14.7, "highest_NQR_line_MHz": 7.63}, "Ba2": {"Vzz_1e21_V_per_m2": 4.96, "asymmetry": 0.65, "isotope": "137Ba", "quadrupole_coupling_size_MHz": 28.3, "highest_NQR_line_MHz": 15.1}, "Ge": {"Vzz_1e21_V_per_m2": 9.36, "asymmetry": 0.57, "isotope": "73Ge", "quadrupole_coupling_size_MHz": 44.4, "highest_NQR_line_MHz": 7.2}, "As1": {"Vzz_1e21_V_per_m2": 21.1, "asymmetry": 0.25, "Vzz_axis": "towards a neighbouring Ge", "isotope": "75As", "quadrupole_coupling_size_MHz": 159, "highest_NQR_line_MHz": 80.2}, "As2": {"Vzz_1e21_V_per_m2": 18.6, "asymmetry": 0.32, "Vzz_axis": "towards a neighbouring Ge", "isotope": "75As", "quadrupole_coupling_size_MHz": 140, "highest_NQR_line_MHz": 71.2}}}, "ground_state": {"method": "r²SCAN+rVV10", "program": "dft", "energy_above_hull_meV_per_atom": 0, "magnetic_order": "none"}, "notes_on_the_results": {"notes": ["By Löwdin's projections, As1's p orbital along the axis of Vzz holds 1.04 electrons, and the two across it 1.40 each on average; As2's p orbital along the axis of Vzz holds 1.05 electrons, and the two across it 1.39 each on average. These counts move charge from anions to cations, so they compare only between sites with like neighbours, and to about 0.03 electron. In our tests such counts followed large changes of a gradient, but not always those of about 10%.", "The remaining notes are on the crystal's structure and ground state.", "At its size, the gap in r²SCAN+rVV10 is typically 20 to 40% too narrow, by our tests, and can be under half the real one."]}, "run_times": {"this_property": ["r²SCAN+rVV10 single point with electric field gradients (20 atoms, 72 k-points): 26 s on 16 vCPUs (Intel Xeon).", "r²SCAN+rVV10 single point (20 atoms, 72 k-points): 27 s on 16 vCPUs (AMD EPYC).", "Together these used 14 vCPU-minutes."]}}